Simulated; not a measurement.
{"formula": "C6H20N6O8Pt", "space_group": "P-1", "property": "refractive index and optical absorption", "method": {"name": "r²SCAN+rVV10 by independent particles, moved to HSE06's gap, without excitons, local fields, phonons or spin–orbit coupling", "program": "dft", "known_error": "In our tests on three crystals of molecules or rare-gas atoms the refractive index was 6 to 9% too high, partly because their relaxed cells are denser than the measured ones."}, "notes": ["If p, d or f levels of Pt form a band edge, spin–orbit coupling mixes them, which can brighten a weak or forbidden transition, though not one that parity forbids, and can shrink the spread between polarisations.", "The nitrate ion also absorbs light near 4.1 eV, by an excitation within the ion, which a band gap leaves out (in water at 303 nm: Holliman et al., 2017, Sci. Rep. 7, 11105).", "If this gap lies between the filled and the empty d levels of Pt, excitations within that shell can absorb light far below it.", "The onsets rest on HSE06's gap, which is too narrow in such crystals, and leave out excitons, which lower a real edge and so take back much of that error, or reverse it. In our two tests, that gap lay 0.3 and 0.4 eV above the measured edge of absorption.", "The remaining notes are on the crystal's structure and ground state.", "In a crystal of molecules, the gap in r²SCAN+rVV10 was typically 35 to 45% narrower than by G₀W₀ in our tests."], "caution": "Some of these results are doubtful; see the notes after them.", "values": {"refractive_index_at_long_wavelengths": 1.67, "electronic_permittivity": 2.77, "refractive_index_at_589_nm": 1.69, "refractive_index_at_589_nm_by_polarisation": {"at 27° from c": 1.6, "at 52° from a": 1.65, "at 38° from a": 1.82}, "birefringence_at_long_wavelengths": 0.196, "birefringence_at_589_nm": 0.216, "abbe_number": 36, "onset_of_direct_absorption_at_1_per_μm_eV": 5.03, "onset_above_band_gap_eV": 0.25, "onset_of_direct_absorption_at_10_per_μm_eV": 5.44, "direct_absorption_at_589_nm_per_μm": 0, "efficiency_of_an_ideal_solar_cell_0.5_μm_thick_by_direct_absorption_percent": 0.0}, "structure": {"cell": {"a": 6.367, "b": 7.45, "c": 8.272, "alpha": 90.6, "beta": 106.67, "gamma": 101.63}, "sites": [["Pt", "1a", 0, 0, 0], ["C", "2i", 0.0133, 0.8112, 0.6842], ["C", "2i", 0.0883, 0.2608, 0.4951], ["C", "2i", 0.228, 0.7664, 0.7829], ["O", "2i", 0.1768, 0.5975, 0.2372], ["O", "2i", 0.2864, 0.0608, 0.348], ["O", "2i", 0.4516, 0.8148, 0.2154], ["O", "2i", 0.4761, 0.5296, 0.2003], ["N", "2i", 0.0849, 0.0911, 0.2439], ["N", "2i", 0.1915, 0.236, 0.9507], ["N", "2i", 0.3668, 0.6456, 0.2179], ["H", "2i", 0.0361, 0.6958, 0.4555], ["H", "2i", 0.0842, 0.3075, 0.8756], ["H", "2i", 0.1634, 0.1597, 0.5726], ["H", "2i", 0.2042, 0.6177, 0.7907], ["H", "2i", 0.2246, 0.3797, 0.5029], ["H", "2i", 0.284, 0.3205, 0.0564], ["H", "2i", 0.2904, 0.834, 0.9103], ["H", "2i", 0.3007, 0.2125, 0.887], ["H", "2i", 0.3249, 0.9617, 0.2876], ["H", "2i", 0.3531, 0.805, 0.7154]], "relaxed_in": "r²SCAN+rVV10", "starting_structure": "a measured one from the Crystallography Open Database"}, "ground_state": {"method": "r²SCAN+rVV10", "program": "dft", "energy_above_hull_meV_per_atom": 391, "magnetic_order": "none"}, "notes_on_the_results": {"notes": ["Every transition is moved up by 1.21 eV, which makes the least direct gap 4.78 eV, as in HSE06. That is also its band gap, to within 0.02 eV.", "The transition across r²SCAN+rVV10's least direct gap, at Γ, is forbidden or nearly so: its Kane energy 2|p|²/m is under 0.01 eV. The first transition at that point whose mean Kane energy is 1 eV or more lies 0.69 eV higher.", "Some polarisation reaches 1 per μm at 4.81 eV, and at 5.46 eV all of them do, a spread of 0.65 eV. The first polarisation lies at 32° from c and the last at 46° from a, 81° apart. In between, the strongest absorption falls back to 0.93 per μm, at 4.98 eV.", "Up to 12 eV, the mean ε₂, smoothed by 0.1 eV, has peaks of 2.4 at 5.6 eV, 5.1 at 6.9 eV, 1.7 at 8.1 eV and 1.7 at 9.5 eV.", "Spin–orbit coupling, which is left out, narrows the least direct gap by 0.07 eV, and may move the onsets by as much."]}, "run_times": {"this_property": ["HSE06 single point with band energies (41 atoms, 18 k-points, bands at 6 k-points): 71 s on 16 vCPUs (Intel Xeon).", "r²SCAN+rVV10 single point with independent-particle optics (41 atoms, 60 k-points, 169 bands, k·p interpolation between the k-points): 41 s on 16 vCPUs (Intel Xeon).", "r²SCAN+rVV10 single point with independent-particle optics (41 atoms, 60 k-points, 1 k-point for the optics, 66 empty bands): 48 s on 16 vCPUs (Intel Xeon).", "Together these used 43 vCPU-minutes."]}}